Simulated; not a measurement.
{"formula": "Sc2CrRu3", "space_group": "P6_3/mmc", "property": "magnetocrystalline anisotropy and orbital moments", "method": {"name": "r²SCAN with spin–orbit coupling, in the projected form, by second variation, summed by tetrahedra", "program": "dft", "known_error": "On 20 ferromagnetic metals in our tests, given their measured structures and orders, it had the measured easy direction for 16 and the anisotropy constant within a factor of two for 10, but another order can reverse its sign. r²SCAN has no unique form for spins that can tilt. On 60 random magnets with small cells, in the DFT code but with smearing, older PAW data and coarser k-meshes, the spin–orbit part in its multicollinear form, which we trust less, differed from the projected form's by a median of 21%, and had the other sign for 6. In the projected form, second variation came within 10% of self-consistent runs for 56 of the 58 of those that had both."}, "notes": ["In the calculated order, spins are opposed in all of the Cr–Cr pairs at 4.08 Å and in none at 5.22 Å. The real crystal's pattern can be another.", "The anisotropy is for 0 K, and includes the dipolar energy. We haven't tested the orbital moments against measurements.", "The remaining notes are on the crystal's structure and ground state.", "r²SCAN puts the magnetic metals Cr, Fe and Co too low in energy beside many of their compounds, so one that has been made can seem unstable, most of all where that element is among its competing phases.", "r²SCAN can give a metal moments that are too large, or that the real one lacks, and can choose the wrong order."], "structure": {"cell": {"a": 5.219, "c": 8.15}, "sites": [["Sc", "4f", "1/3", "2/3", 0.0663], ["Cr", "2a", 0, 0, 0], ["Ru", "6h", 0.8281, 0.6562, 0.25]], "relaxed_in": "r²SCAN", "starting_structure": "a calculated one from the Alexandria database"}, "values": {"anisotropy_constant_MJ_per_m3": 0.67, "anisotropy_energy_meV_per_magnetic_atom": 0.4, "easy_axis": "c", "direction_is_clear_of_the_k_point_error": true, "orbital_moments_μB": {"spins along c": {"Sc": -0.005, "Cr": -0.021}, "spins along a": {"Sc": -0.005, "Cr": -0.002}}}, "ground_state": {"method": "r²SCAN", "program": "dft", "energy_above_hull_meV_per_atom": 50, "magnetic_order": "antiferromagnetic"}, "notes_on_the_results": {"notes": ["Spin–orbit coupling is added to the collinear state by second variation. In r²SCAN the spin moments within atomic spheres are Sc ±0.11, Cr ±2.38 μB.", "The easy axis is c. Spins at right angles to it, along a, cost 0.40 meV per magnetic atom more, so K = 0.67 MJ/m³, to within about 0.12 from the k-points and how they are summed.", "In meV per magnetic atom, the energy along a less that along c is made of +0.56 from spin–orbit coupling in second variation with smearing, −0.14 from removing the smearing and −0.01 from the dipolar fields between the atoms (without a sample's shape). Half the change in each element's spin–orbit energy is Sc +0.00, Cr +0.14, Ru +0.38. That splits what two elements cause together equally between them, and would add up to the first part if second order were exact.", "Orbital moments are means over a site's atoms, projected on orthogonalised (Löwdin) atomic orbitals, in second variation, and positive where parallel to the atom's spin.", "The dipolar part is summed over the spin density of the run without spin–orbit coupling. It leaves out each atom's field on itself, taking an atom to be all the points that lie nearest to it. With touching spheres as the atoms, it would be −0.02 meV per magnetic atom, in place of −0.01.", "In its projected form, r²SCAN sees the spin density only along the direction that is being tested, so a tilt of the spins away from that direction has no exchange field.", "The finest k-mesh has 6,615 points. The directions' energies are summed on it by tetrahedra, which have no smearing but converge more slowly with the k-mesh. The density, the spin and orbital moments and the elements' shares have a Gaussian smearing of 0.1 eV. The PAW data and the cutoff, of 528 eV, are the defaults of the DFT code."]}, "run_times": {"this_property": ["r²SCAN single point (12 atoms, 245 k-points, spin-polarised): 39 s on 4 vCPUs (Intel Xeon).", "NumPy and SciPy, dipolar sum over the spin density: 8 s on 4 vCPUs (Intel Xeon).", "r²SCAN single point with force-theorem magnetic anisotropy, continued from the converged state, 2 runs (12 atoms, 245 k-points, spin-polarised): 5.8 min (1,960-point k-mesh for the non-self-consistent bands) and 13 min (6,615-point k-mesh for the non-self-consistent bands) on 4 vCPUs (Intel Xeon).", "Together these used 78 vCPU-minutes."]}}